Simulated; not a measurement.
{"step": "SiHN(CH3)2* → SiN(CH3)2* + H*", "face": "TaSi₂(10-12)", "about": "Part of a network of reactions for the thermal atomic layer deposition of TaSi2 on itself. The slab was cut from the crystal at rev-vdW-DF2's lattice (a = 4.800, c = 6.586 Å), and is 7.6 Å thick, with its lowest 52% of atoms held and Si outermost. In rev-vdW-DF2 it had the lowest surface energy of 24 endings of 6 low-index faces that aren't polar, each in its smallest cell, at chemical potentials midway between those of the film's equilibria with its two neighbouring solids. In rev-vdW-DF2's tests of this slab with Cl, CO and an adatom, a finer k-mesh than the energies' moved an energy of adsorption by up to 0.009 eV (0.6%), a wider cell (where the site was the same) by 0.01 eV (0.7%), and more held layers by 0.06 eV (3.8%), where the percentages are of those energies' mean size.", "method": "Plane-wave PAW DFT in our DFT code. rev-vdW-DF2 made the structures and vibrations, from starts that learned potentials proposed, and r²SCAN+rVV10, optB88-vdW and RPBE are single points on those structures. optB88-vdW is close kin to rev-vdW-DF2, so their agreement shows little, and RPBE has no dispersion, so it binds large fragments too weakly. A star marks what is adsorbed. Each fragment is alone in its cell on a clean face, where a film that grows is crowded and rough. Energies are electronic, with no zero-point energy unless they say so. The slab is Ta27Si60, with its lowest 45 atoms held, in a cell of 1.53 nm² by 25 Å, with a dipole correction. Its k-mesh is 2×2 shifted for structures and 3×3 shifted for energies, which are extrapolated from a Gaussian smearing of 0.2 eV. Each energy had a search for lower electronic states. rev-vdW-DF2's also tested for a magnet, and the other methods have spin only where it found one. Wavenumbers are with the slab held still, so by the reduced mass the stretch of a bond to one of its atoms is too low, by up to about half where that atom is much the lighter. Reactants and products are each at their lowest found, and apart, from runs that aren't among those timed here. Atoms count as bonded within 1.22 times the sum of their covalent radii plus 0.1 Å, and hollows of different stacking aren't told apart.", "search": "The learned potential PET-MAD began 18 scans and 40 guesses with the bonds half made, and refined the lowest, which it also tried at 24 other places. Another learned potential climbed from 32 copies of the lowest tops. DFT tried 3 of the lowest paths, and a lower one may exist. Moves between sites and conformers are taken to be faster than the step. One calculator jumped between all these structures, which is the likely cause of any warning on its trajectory's energy.", "known_errors": ["Against 15 barriers of small molecules on Ru, Rh, Ir and NiAl, derived from measurements (three are those of functionals that match molecular beams, one of them RPBE), the mean absolute error was 0.41 eV (46% of the mean size) in rev-vdW-DF2, 0.50 (55%) in r²SCAN+rVV10, 0.35 (39%) in optB88-vdW and 0.16 (18%) in RPBE. On average rev-vdW-DF2 put the 7 from the gas 0.56 eV (77%) too low, the 5 splittings on the surface 0.29 eV (31%) too low and the 3 recombinations 0.28 eV (22%) too high. In rev-vdW-DF2, 29 differences between them of over 0.2 eV (0.87 on average) were 58% off, and 86% had the right sign. So rev-vdW-DF2 missed our pass mark (0.2 eV and 25%, with differences under 50% off and 85% right in sign). RPBE met it. Trends between faces are barely tested. No measured case had a halogen, a precursor or a large ligand, or was on Mo or a silicide.", "A random 162 steps were searched again on PET-MAD alone, about three times as hard and from another seed. In rev-vdW-DF2 its top was over 0.1 eV lower (about 14% of a typical barrier) in 24, and that much higher in 11. Only 10 of the lower ones were converged saddles that lead to the products, and those were at most 0.5 eV lower.", "As a test of the program alone, VASP made r²SCAN+rVV10 single points on the same structures for 1099 steps of smaller fragments without spin. Its barriers differed from our DFT code's by a mean 0.004 eV (0.6% of their mean size), and by at most 0.03."], "outcome": "The top is a saddle that was converged on DFT's forces, with a negative curvature along its mode. DFT relaxations from its two sides gave the structures before and after it. Those could stop at 0.05 eV/Å, so either may be a shelf and no true minimum.", "top_above_the_reactants_eV": {"rev-vdW-DF2": 0.2, "r²SCAN+rVV10": 0.21, "optB88-vdW": 0.22, "RPBE": -0.01, "range": "0.23 eV, 144% of their mean size (0.02 eV without RPBE)"}, "reaction_energy_eV": {"rev-vdW-DF2": -0.08, "r²SCAN+rVV10": -0.15, "optB88-vdW": -0.06, "RPBE": -0.28, "range": "0.22 eV, 154% of their mean size (0.09 eV without RPBE)", "signs": "agree"}, "rates": {"about": "By transition-state theory, at kT/h over the highest in free energy of the top and the two sides, with no tunnelling, diffusion or count of equivalent paths. Where two fragments meet, a constant is per site, and is to be multiplied by both coverages. The adsorbate's atoms vibrate harmonically on a rigid slab, with imaginary modes and those under 50 cm⁻¹ raised to that, which understates the entropy of what is loosely bound.", "°C": [200, 300, 400], "forward": {"rev-vdW-DF2_zero_point_change_to_the_top_eV": -0.09, "rev-vdW-DF2_prefactor_over_the_top_at_300_°C_per_s": "9.6e+13", "log10_rate_constant_per_s": {"rev-vdW-DF2": [12.7, 13.0, 13.1], "r²SCAN+rVV10": [12.6, 12.9, 13.1], "optB88-vdW": [12.5, 12.8, 13.0], "RPBE": [13.0, 13.1, 13.1], "range": [0.5, 0.3, 0.1], "range_without_RPBE": [0.2, 0.2, 0.1]}}, "backward": {"rev-vdW-DF2_zero_point_change_to_the_top_eV": -0.04, "rev-vdW-DF2_prefactor_over_the_top_at_300_°C_per_s": "5.5e+12", "log10_rate_constant_per_s": {"rev-vdW-DF2": [10.2, 10.7, 11.0], "r²SCAN+rVV10": [9.3, 10.0, 10.4], "optB88-vdW": [10.1, 10.6, 10.9], "RPBE": [8.3, 9.0, 9.5], "range": [1.9, 1.7, 1.5], "range_without_RPBE": [0.9, 0.7, 0.6]}}}, "in_rev-vdW-DF2": {"apart": {"SiHN(CH3)2*": "N to 1 Si; Si to 1 Si and 2 Ta", "SiN(CH3)2*": "Si to 3 Si and 2 Ta", "H*": "H to 1 Si and 1 Ta"}, "along_the_path": {"before": {"eV_against_the_top_on_the_structures_mesh": -0.02, "parting_Si10–H11_Å": 1.74, "bonded": "Si to 3 Si and 2 Ta; H to 1 Ta"}, "top": {"eV_against_the_top_on_the_structures_mesh": 0.0, "parting_Si10–H11_Å": 1.97, "bonded": "Si to 3 Si and 2 Ta; H to 1 Ta"}, "after": {"eV_against_the_top_on_the_structures_mesh": -0.09, "parting_Si10–H11_Å": 2.56, "bonded": "Si to 2 Si and 2 Ta; H to 1 Si and 1 Ta"}}, "at_the_top": {"bonds_to_the_slab_Å": {"Si10–Ta(s)": [2.55, 2.58], "Si10–Si(s)": [2.65, 2.66, 2.89], "H11–Ta(s)": [1.9]}, "own_bonds_Å": {"C1–N5": 1.46, "N5–C6": 1.46, "N5–Si10": 1.71}, "bader_charge_e": -0.3, "bader_charges_e": {"C1": 0.34, "N5": -1.45, "C6": 0.34, "Si10": 0.82}, "work_function_eV": {"clean": 4.94, "with_it": 4.4}, "d_band_centre_of_the_bonded_atoms_when_clean_eV": 0.59, "largest_move_of_a_slab_atom_Å": 0.16, "wavenumbers_cm-1": "253i 60 71 92 118 160 188 195 217 273 350 390 680 719 976 1047 1073 1120 1154 1270 1394 1413 1417 1425 1428 1441 1464 2895 2901 2940 2947 2989 3014", "structure_Å": "C1 0.00 0.00 2.85; H2 -0.78 0.34 2.15; H3 0.37 0.88 3.41; H4 -0.46 -0.70 3.57; N5 1.09 -0.65 2.14; C6 2.17 -1.10 3.00; H7 1.81 -1.86 3.71; H8 2.58 -0.25 3.58; H9 2.99 -1.54 2.41; Si10 1.14 -0.83 0.44; H11 1.83 -2.67 0.52; Ta(s) -0.50 -1.06 -1.54; Ta(s) 2.54 -2.21 -1.17; Si(s) 0.37 1.45 -0.66; Si(s) 3.40 0.28 -0.43; Si(s) 0.01 -3.37 -0.34"}}, "run_times": ["a search for a fragment's poses with the learned potential PET-MAD (98 atoms): 704 s on 16 vCPUs (AMD EPYC).", "a search for a step's saddles with the learned potential PET-MAD (98 atoms): 1,060 s on 16 vCPUs (Intel Xeon).", "rev-vdW-DF2 search for a saddle and its ends in our DFT code, with the learned potential PET-MAD choosing the steps (98 atoms): 1,169 s on 16 vCPUs (AMD EPYC).", "rev-vdW-DF2 relaxation of a slab in our DFT code (87 atoms): 36 s on 16 vCPUs (AMD EPYC).", "rev-vdW-DF2 single point on a slab in our DFT code, with a search for lower electronic states, 3 runs (87 to 98 atoms): 24 to 1,400 s each on 16 vCPUs (AMD EPYC, Intel Xeon).", "r²SCAN+rVV10 single point on a slab in our DFT code, with a search for lower electronic states, 2 runs (87 to 98 atoms): 135 to 333 s each on 16 vCPUs (AMD EPYC, Intel Xeon).", "optB88-vdW single point on a slab in our DFT code, with a search for lower electronic states, 2 runs (87 to 98 atoms): 43 to 125 s each on 16 vCPUs (AMD EPYC, Intel Xeon).", "RPBE single point on a slab in our DFT code, with a search for lower electronic states, 2 runs (87 to 98 atoms): 48 to 95 s each on 16 vCPUs (AMD EPYC, Intel Xeon).", "searches for saddles and their ends with a learned potential, and not DFT (98 atoms): 9 s on one shared H100.", "rev-vdW-DF2 force constants of an adsorbate by finite differences in our DFT code, 2 runs (98 atoms): 777 to 809 s each on 16 vCPUs (AMD EPYC)."]}